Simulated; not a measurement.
{"formula": "MgHf2Zr", "space_group": "P4/mmm", "property": "Bader charges", "method": {"name": "r²SCAN, with Bader's analysis of the density", "program": "our DFT code", "known_error": "In our tests on over 100 crystals, our DFT code's and VASP's mean charges of an element differed by 0.01 e in the median, and by about 0.3 e at most, in perchlorates, where our DFT code's match a calculation with all the electrons."}, "notes": ["A Bader charge is not an oxidation state: in a salt it's usually smaller, and in an alloy it also counts how the atoms share the space.", "Our own script averages the atoms' charges, and gives any maximum of the density on a bond between two like atoms of a non-metal or metalloid to those atoms.", "Electrons between the atoms, as in an electride, count as an atom's unless the density has a maximum there.", "The values leave out spin–orbit coupling."], "values": {"mean_charges_e": {"Mg": 1.26, "Hf": -0.92, "Zr": 0.57}, "mean_basin_volumes_Å3": {"Mg": 8.7, "Hf": 31.3, "Zr": 18.8}}, "structure": {"cell": {"a": 3.137, "c": 9.158}, "sites": [["Mg", "1a", 0, 0, 0], ["Hf", "2h", 0.5, 0.5, 0.2567], ["Zr", "1b", 0, 0, 0.5]], "relaxed_in": "r²SCAN", "starting_structure": "a calculated one from the Alexandria database"}, "ground_state": {"method": "r²SCAN", "program": "our DFT code", "energy_above_hull_meV_per_atom": 93, "magnetic_order": "none"}, "run_times": {"this_property": ["Our DFT code, r²SCAN single point with Bader charges (4 atoms, 2,250 k-points): 49 s on 4 vCPUs (Intel Xeon)."]}}